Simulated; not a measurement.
{"formula": "Er5Tl3", "space_group": "I4/mcm", "property": "optical response and colour of a metal", "method": {"name": "r²SCAN", "program": "our DFT code", "known_error": "In our tests on 21 metals, its reflectance near 633 nm missed the measured one by 4 percentage points in the median, but by 19 to 28 in copper, TiN and AuAl₂, and in an earlier test by 38 in VN."}, "notes": ["The spectrum is that of independent particles, without local fields or spin–orbit coupling. The free electrons' damping isn't calculated, but taken as 0.1 eV. The transitions between bands are smeared by 0.1 eV, and their lifetimes, which would smooth peaks and dips, are left out.", "A reflectance is a flat surface's at normal incidence, and the colour is that of its mirror reflection in daylight. They and ε are means over polarisations. The film is free-standing and has that mean ε, and the sunlight is AM1.5G. The sphere is far smaller than the wavelength, and a value for a range is a mean over photon energy. The dip is the lowest clear local minimum from 390 to 750 nm, and its place is only rough.", "The 4f electrons of Er are held in the core, so every transition from or to them is missing.", "The lowest plasmon is taken as the first energy at which ε₁ rises through zero with an ε₂ under 2, or under 5 if that zero is sharp. The strongest peak of energy loss can lie far higher. Over 8 eV ε₁ often grazes zero, so the plasmon can be many eV wide, and another zero could have counted. Its energy hasn't been tested against measurement.", "The remaining notes are on the crystal's structure and ground state.", "Er is calculated as trivalent, with its 4f electrons held in the core, so their moment and levels are left out. Its PAW file is pslibrary's, regenerated with an added f projector that was set by agreement with VASP.", "The ground state's values with spin–orbit coupling are our DFT code's without it, plus the changes that VASP finds in r²SCAN, since our DFT code can't add it with our PAW files that hold 4f electrons in the core."], "values": {"unscreened_plasma_energy_of_free_electrons_eV": 1.39, "least_unscreened_plasma_energy_over_polarisations_eV": 1.3, "polarisation_of_plasmon_and_onset": "along c", "lowest_plasmon_eV": 11.6, "interband_onset_eV": null, "reflectance_percent": {"450 nm": 30, "550 nm": 47, "633 nm": 56, "650 nm": 57}, "permittivity_at_633_nm": {"ε1": -4.7, "ε2": 12}, "dip_in_reflectance": {"wavelength_nm": 460, "reflectance_percent": 30}, "interband_ε2": {"0.5 eV": 56, "0.75 eV": 46, "1 eV": 40, "1.25 eV": 33, "1.5 eV": 25, "2 eV": 12, "3 eV": 9.2, "5 eV": 9.3}, "plasmonic_quality_−ε1/ε2_at_633_nm": 0.38, "colour_CIELAB": {"L*": 74, "a*": 5, "b*": 19, "C*": 20}, "sunlight_absorbed_by_an_opaque_piece_percent": 46, "daylight_through_a_10_nm_film_percent": 43, "width_of_hyperbolic_range_eV": 0.0, "absorption_of_a_small_sphere_in_water_um2_per_um3": {"400 to 700 nm": 22, "700 to 1350 nm": 5.2}, "mean_interband_ε2_from_800_to_2500_nm": 39}, "structure": {"cell": {"a": 7.928, "c": 14.146}, "sites": [["Er", "4c", 0, 0, 0], ["Er", "16l", 0.1604, 0.6604, 0.1512], ["Tl", "4a", 0, 0, 0.25], ["Tl", "8h", 0.3646, 0.8646, 0]], "relaxed_in": "r²SCAN", "starting_structure": "a calculated one from the Materials Project"}, "ground_state": {"method": "r²SCAN", "program": "our DFT code", "energy_above_hull_meV_per_atom": 27, "magnetic_order_without_4f_moments": "none"}, "notes_on_the_results": {"notes": ["The free electrons' plasma energy is 1.39 eV (1.3 across c and 1.5 along c). The plasmon is given for light polarised along c, where the crystal conducts best. That polarisation's ε₁ first rises through zero at 0.10 eV, but with an ε₂ of 200 that is too damped to count as a plasmon. The lowest zero that is sharp, or has little loss, is the plasmon at 11.60 eV.", "Up to 8 eV, the mean ε₂ of the transitions between bands has a local peak of 11 at 4.2 eV. For light polarised along c, the ε₂ of the transitions between bands is already over 1 at 0.3 eV, the lowest energy that is looked at, so no onset is given. A clear window, in which it stays under 1 just above the plasmon, is looked for only where the plasmon lies under 5 eV.", "At 633 nm, depending on the polarisation, it reflects 57% across c and 53% along c, a contrast of 4 points.", "Between 0.5 and 5 eV, a small sphere of it in water absorbs with its most prominent peak at 2.36 eV, where its cross-section for each volume is 32 μm² per μm³ and ε is −1.1 + 5.7i. By 5 eV that cross-section has risen further, to 56. The sphere's plasmon needs ε₁ near −3.5 and a small ε₂.", "From 3.07 eV to 4.06 eV, ε₁ is negative for one polarisation and positive for another, and that is the widest of several such stretches. But to count as hyperbolic it has to be larger in size than ε₂ in both, and no such range is 0.05 eV wide. Within that stretch it comes nearest at 3.40 eV, where ε is 5.0 + 8.4i across c and −0.71 + 10i along c.", "The remaining notes are on the crystal's structure and ground state.", "Another structure of this formula, one from the Materials Project in space group P6_3/mcm, lies 19 meV per atom below the crystal."]}, "run_times": {"this_property": ["Our DFT code, r²SCAN single point with independent-particle optics (16 atoms, 147 k-points, 266 bands, k·p interpolation between the k-points): 3.0 min on 4 vCPUs (AMD EPYC)."]}}